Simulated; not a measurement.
{"property": "capture of carriers at a defect's level", "host": "α-Al₂O₃", "formula": "Al2O3", "space_group": "R-3c", "defect": "Ge on a site of Al next to Ge on a site of Al", "symbol": "Ge_Al–Ge_Al", "level": "(+1/0)", "series": ["Capture at the levels of Ge_Al–Ge_Al in α-Al₂O₃", "Capture at the (+1/0) level of Ge_Al in α-Al₂O₃, alone and with a neighbouring defect"], "method": "Every value is calculated by DFT, and not measured, in our plane-wave PAW DFT code. Each is under its method's name: the screened hybrid HSE06; DD-r²SCAN, which is r²SCAN with a share of 1/ε∞ = 0.322 of unscreened exact exchange; the middle-range hybrid HISS; or plain r²SCAN, whose gap is too narrow. The cell has 190 sites, on r²SCAN's lattice, with one mean-value k-point and smooth cutoffs centred on 510 eV (HSE06 and HISS) and 540 eV (DD-r²SCAN and r²SCAN). Each charge's start came from a search of many sites, shapes and spins in r²SCAN and HSE06, on an earlier build. HSE06 relaxed those starts. To find two states that a downhill path joins, one charge's structure is then given the other charge and relaxed. Each method relaxed both states at those spins, and followed each along the line through the minima, with closed shells kept unpolarised. Lower electronic states were searched for at both minima's structures, and not at the other points. The points take a looser SCF tolerance than the default, which moved a test's energy by under 0.2 meV. Where the carrier leaves its orbital on the defect, the difference of the two curves is extended as a straight line. Levels have Kumagai and Oba's correction (Phys. Rev. B 89, 195205), and count from that method's own band edges. The ions beyond the cell are added, as a second vibration that a point charge displaces, to the relaxation energies, Huang–Rhys factors, light, barriers and cross-sections. Cross-sections follow Alkauskas, Yan and Van de Walle (Phys. Rev. B 90, 075202), on each method's anharmonic curves. All take HSE06's electron–phonon coupling with the bands within 26 meV of the edge, uncorrected for the cell's charge, and a point charge's Sommerfeld factor at HSE06's harmonic mean mass. That analysis is by our own code. There is no spin–orbit coupling, dispersion term, vibrational entropy or narrowing of the gap by vibrations.", "lab_check": {"result": "This kind missed most of the marks that were set before it was compared with measurements. Only its levels passed. The figures are HSE06's, mostly for Si, Ge and GaN, and no gate oxide or silicon nitride was checked.", "levels": "Passed in HSE06 and DD-r²SCAN, and missed in the other two. 55 of 57 were found, and missed by 0.13 eV on average (10% of the gap), and by up to 0.67. DD-r²SCAN's missed by 0.13, HISS's by 0.18 and r²SCAN's by 0.28. Differences within a host missed by 0.14 eV, which is 90% of their mean size, though those over 0.2 eV had the right sign in 93% of pairs. The only three in oxides (Ga₂O₃ and ZnO) were all about 0.4 eV too shallow (34 to 71% of their depth). HSE06's gaps of GaN and AlN are 8% too narrow, and the other hybrids' 5 to 16% too wide. Oxides' gaps may be further off.", "relaxation_energies": "Missed. 20 were too large by 0.17 eV on average (53% of the measured mean), as an offset and not a factor, and the other hybrids' were larger still. In GaN about 0.07 eV of that comes from how the measured ones are defined. Changes within a host were good to 28%, and those over 0.1 eV had the right sign in 96% of pairs. Ten phonon energies were 37% too low, largely as they leave out the ions beyond the cell.", "light": "Missed. All 16 energies were too low, by 0.45 eV on average (17%; DD-r²SCAN's missed by 12% and HISS's by 11%) and by up to 1.3 in ZnO, though changes over 0.2 eV within a host all had the right sign. Ten widths in GaN were within 11% on average, but their order was unreliable.", "cross_sections": "Missed badly. 30 of 44 got a value. The 16 that release under three times their relaxation energy were off by a median factor of 10, and by up to 10⁵. The other 14 were off by a median factor of about 6,000, and by up to 10¹⁰ or more, nearly all too low, as were all 7 at attractive centres.", "barriers": "Missed. The cross-sections' own had a value for only 11, which missed by 0.02 eV on average, or as much as their size. Of the 16 classical barriers on the curves, 8 were under 0.1 eV, and the rest were 0.12 to 2.3 eV. So a high barrier or a small cross-section here doesn't show that the real capture is slow."}, "known_error": "A random sample, of 69 levels of 25 defects, was repeated in HSE06 in a cell about twice as large, at one k-point. In gaps over 2 eV the levels moved by 0.3% of the gap on average, the relaxation energies by 1.5% of their mean and the barriers by 5% of theirs. In narrower gaps those were 1.3%, 7% and 27%, the last mostly in a few cases. Cross-sections typically moved under twofold, but at worst by over 10⁵ (in Ge). By the later, fuller set of those repeats, about one in nine distances between the minima, and one in seven Huang–Rhys factors, moved by 10% or more. Searching 26 crossings in all coordinates changed their barriers by about 20% of their mean, and lowered 5 by over 0.1 eV. In a small cell, VASP's HSE06 repeated 172 sums of the two relaxation energies to 0.3% of their mean in the wider gaps, and to 0.5% in the narrower. In one more it ended in another electronic state, and was 55% higher. A barrier that rests on an extended curve is rough. Searching 61 defects again, with three times the random moves, found a lower state at 7 of their 183 stable charges (4%).", "definitions": "Q is the mass-weighted distance along the straight line from the higher charge's minimum (x = 0) to the lower's (x = 1). A charge's relaxation energy is its energy at the other's structure above its own minimum. Its phonon energy is from the cell's curvature along Q about that minimum, and its Huang–Rhys factor counts the phonons in its relaxation. A barrier on the curves is the least classical energy at which the two states meet, with the carrier at its band's edge. Tunnelling or a crossing off the line can make a real activation energy far lower, and a repulsive centre's field adds to it. Marcus's is (released − λ)²/4λ, for the mean relaxation energy λ, where the two are within twofold. A capture is inverted if it releases more than the final charge's relaxation energy. Light's energies are vertical ones, between the level and that band's edge. They're given where they lie in the gap and both charges keep the carrier on the defect, and don't show that it glows. A width is at half height, for a Gaussian. It takes one vibration along the line for all those in the cell, and so is narrower than they would give wherever soft and stiff ones both take part. A cross-section is for direct capture by many phonons alone, into one final structure, and is the coefficient over √(3kT/m), with the density-of-states mass. It leaves out capture through excited or hydrogen-like states, other vibrations, Auger capture and light, so a real one can be far larger. The carrier is taken to be in its band, though many oxides trap holes by themselves. A host's atom between the sites, with an empty site beside it, has sometimes just swung aside by about 1 Å, with its bonds whole. A small v is a vacancy.", "notes_with_values_in_HSE06_unless_they_name_another_method": ["Some of these results are doubtful; see the notes after them."], "band_gap_eV": {"HSE06": 8.11, "DD-r²SCAN": 10.15, "HISS": 9.45, "r²SCAN": 7.15}, "level_above_valence_band_eV": {"HSE06": 4.72, "DD-r²SCAN": 5.94, "HISS": 5.42, "r²SCAN": 3.98}, "distance_between_the_minima_u½Å": {"HSE06": 2.16, "DD-r²SCAN": 2.25, "HISS": 2.24, "r²SCAN": 2.12}, "longest_move_of_an_atom_Å": {"HSE06": 0.2, "DD-r²SCAN": 0.24, "HISS": 0.23, "r²SCAN": 0.2}, "part_of_each_relaxation_energy_from_ions_beyond_the_cell_eV": 0.39, "states": [{"charge": 1, "net_spin_μB": 1, "structure_in_HSE06": "One Ge lies on a 6-fold site of Al, with 6 O at 1.89 to 2.25 Å. One Ge lies on a 6-fold site of Al, with 6 O at 1.87 to 1.93 Å. Those two atoms are 2.84 Å apart.", "relaxation_energy_eV": {"HSE06": 1.65, "DD-r²SCAN": 1.82, "HISS": 1.83, "r²SCAN": 1.58}, "phonon_energy_meV": {"HSE06": 49, "DD-r²SCAN": 52, "HISS": 51, "r²SCAN": 48}, "Huang_Rhys_factor": {"HSE06": 29.0, "DD-r²SCAN": 31.0, "HISS": 32.0, "r²SCAN": 28.0}}, {"charge": 0, "net_spin_μB": 0, "structure_in_HSE06": "One Ge lies 0.38 Å from a 6-fold site of Al, with 6 O at 2.03 to 2.39 Å. One Ge lies on a 6-fold site of Al, with 6 O at 1.89 to 1.90 Å. Those two atoms are 2.93 Å apart.", "relaxation_energy_eV": {"HSE06": 1.78, "DD-r²SCAN": 1.96, "HISS": 1.99, "r²SCAN": 1.72}, "phonon_energy_meV": {"HSE06": 50, "DD-r²SCAN": 53, "HISS": 53, "r²SCAN": 50}, "Huang_Rhys_factor": {"HSE06": 31.0, "DD-r²SCAN": 33.0, "HISS": 34.0, "r²SCAN": 30.0}}], "electron_capture": {"reaction": "Ge_Al–Ge_Al(+1) + e⁻ → Ge_Al–Ge_Al(0)", "centre": "attractive", "energy_released_eV": {"HSE06": 3.39, "DD-r²SCAN": 4.21, "HISS": 4.03, "r²SCAN": 3.17}, "barrier_rests_on_an_extended_curve_in": "HSE06 and r²SCAN", "Marcus's_barrier_eV": {"HSE06": 0.41, "DD-r²SCAN": 0.71, "HISS": 0.59, "r²SCAN": 0.35}, "emitted_light_eV": {"HSE06": 1.61, "DD-r²SCAN": 2.25, "HISS": 2.04, "r²SCAN": 1.46}, "its_width_at_0_K_eV": {"HSE06": 0.78, "DD-r²SCAN": 0.79, "HISS": 0.81, "r²SCAN": 0.76}, "absorbed_light_that_frees_the_carrier_eV": {"HSE06": 5.04, "DD-r²SCAN": 6.03, "HISS": 5.86, "r²SCAN": 4.75}, "doubts_on_the_cross_section": "With the coupling at Ge_Al–Ge_Al(+1) instead, HSE06 gives 3.9e-17 cm². An attractive centre often captures much faster through its hydrogen-like states.", "direct_multiphonon_cross_section_at_300_K_cm²": {"HSE06": 4.5e-16, "DD-r²SCAN": 4e-19, "HISS": 9.9e-18, "r²SCAN": 1.2e-15}, "its_range_among_the_hybrids_in_decades": 3.1, "in_HSE06": {"coupling_eV_per_u½Å": 0.18, "coupling_taken_at": "Ge_Al–Ge_Al(0)", "Sommerfeld_factor_at_300_K": 10.0, "coefficient_at_300_K_cm³_per_s": 8.5e-09, "cross_section_cm²": {"150 K": 3.5e-16, "450 K": 9.4e-16}, "its_activation_energy_near_300_K_eV": 0.03}}, "hole_capture": {"reaction": "Ge_Al–Ge_Al(0) + h⁺ → Ge_Al–Ge_Al(+1)", "centre": "neutral", "energy_released_eV": {"HSE06": 4.72, "DD-r²SCAN": 5.94, "HISS": 5.42, "r²SCAN": 3.98}, "barrier_on_the_curves_eV": {"DD-r²SCAN": "over 2.5", "HISS": "over 2.5"}, "Marcus's_barrier_eV": {"HSE06": 1.32, "DD-r²SCAN": 2.17, "HISS": 1.61, "r²SCAN": 0.83}, "emitted_light_eV": {"HSE06": 3.07, "DD-r²SCAN": 4.12, "HISS": 3.59, "r²SCAN": 2.4}, "its_width_at_0_K_eV": {"HSE06": 0.73, "DD-r²SCAN": 0.76, "HISS": 0.76, "r²SCAN": 0.71}, "absorbed_light_that_frees_the_carrier_eV": {"HSE06": 6.5, "DD-r²SCAN": 7.9, "HISS": 7.4, "r²SCAN": 5.69}, "direct_multiphonon_cross_section_at_300_K_cm²": {"HSE06": "under 1e-24", "DD-r²SCAN": "under 1e-24", "HISS": "under 1e-24", "r²SCAN": 8.3e-23}, "in_HSE06": {"coupling_eV_per_u½Å": 0.037, "coupling_taken_at": "Ge_Al–Ge_Al(+1)", "Sommerfeld_factor_at_300_K": 1.0}}, "agreement_between_methods": {"the_level_lies": {"in the gap's upper half": "HSE06, DD-r²SCAN, HISS and r²SCAN"}, "the_lower_barrier_on_the_curves_is": {"the electron's": "HSE06, DD-r²SCAN, HISS and r²SCAN"}, "the_electron's_capture_is": {"inverted": "HSE06, DD-r²SCAN, HISS and r²SCAN"}, "the_hole's_capture_is": {"inverted": "HSE06, DD-r²SCAN, HISS and r²SCAN"}, "range_of_λ_among_the_hybrids_as_percent_of_its_mean": 11}, "atoms_in_HSE06": {"orbital_that_takes_the_carrier": "By Löwdin's projections at x = 0.5 and one k-point, which can make like atoms differ, it has 44% on Ge1 (mostly s), 11% on O6 (mostly p), 11% on O5 (mostly p) and 11% on O4 (mostly p), and 1% on the half of the atoms that is furthest from the defect.", "bonds_and_near_distances_that_change_most_Å_from_+1_to_0": ["O6–Ge1 1.891 → 2.035", "O5–Ge1 1.890 → 2.035", "O4–Ge1 1.890 → 2.035", "O9–Ge1 2.250 → 2.387", "O7–Ge1 2.250 → 2.387", "O8–Ge1 2.250 → 2.387"], "columns": "atom | place at x = 0, in Å from the defect's middle | move to x = 1, in Å | moments at x = 0 and 1, in μB | Bader charges likewise", "nearest_atoms": ["Ge1 | 0.00 0.00 1.42 | 0.00 0.00 0.14 | 0.37 0.00 | 1.95 1.43", "Ge2 | 0.00 0.00 -1.42 | 0.00 0.00 0.05 | 0.01 0.00 | 2.60 2.60", "O1 | -0.91 1.37 -2.31 | 0.00 0.00 -0.01 | 0.00 0.00 | -1.58 -1.59", "O2 | -0.73 -1.47 -2.31 | 0.00 0.00 -0.01 | 0.00 0.00 | -1.58 -1.59", "O3 | 1.64 0.10 -2.31 | 0.00 0.00 -0.01 | 0.00 0.00 | -1.58 -1.59", "O4 | -0.98 -1.48 2.08 | -0.11 -0.17 -0.01 | 0.11 0.00 | -1.58 -1.66", "O5 | 1.77 -0.11 2.08 | 0.20 -0.01 -0.01 | 0.11 0.00 | -1.58 -1.66", "O6 | -0.79 1.59 2.08 | -0.09 0.18 -0.01 | 0.11 0.00 | -1.58 -1.66", "O7 | 0.75 1.33 -0.23 | 0.00 0.02 -0.02 | 0.07 0.00 | -1.54 -1.56", "O8 | -1.52 -0.02 -0.23 | -0.02 -0.01 -0.02 | 0.07 0.00 | -1.54 -1.56", "O9 | 0.78 -1.31 -0.23 | 0.01 -0.01 -0.02 | 0.07 0.00 | -1.54 -1.56"]}, "curves_in_HSE06": {"columns": "x | Q in u½Å | the cell's energy in eV above its own minimum, of Ge_Al–Ge_Al(+1) | of Ge_Al–Ge_Al(0). Brackets mark a point that the curve leaves out, as one charge's electrons are changing their state there or before it, and a dash one that wasn't obtained.", "points": ["-1.35 | -2.93 | 2.485 | –", "-1.00 | -2.17 | 1.405 | (4.551)", "-0.67 | -1.44 | 0.608 | (3.485)", "-0.33 | -0.71 | 0.146 | 2.372", "0.00 | 0.00 | 0.000 | 1.385", "0.25 | 0.54 | 0.081 | 0.789", "0.50 | 1.08 | 0.321 | 0.353", "0.75 | 1.62 | 0.714 | 0.088", "1.00 | 2.16 | 1.253 | 0.000", "1.31 | 2.84 | 2.124 | 0.138", "1.66 | 3.59 | 3.294 | 0.595", "2.02 | 4.36 | 4.722 | 1.389", "2.40 | 5.20 | 6.456 | 2.583"]}, "host_crystal": {"primitive_cell_Å": ["-4.7596 0.0000 0.0000", "2.3798 -4.1219 0.0000", "-2.3798 1.3740 4.3321"], "supercell_matrix": [[-2, -3, -1], [0, 2, -1], [3, 0, -1]], "nearest_image_Å": 12.7, "means_over_directions_in_r²SCAN": {"optical_permittivity": 3.1, "static_permittivity": 10.1, "mean_longitudinal_optical_phonon_meV": 108}, "masses_of_one_band_and_valley_in_HSE06": {"electron": {"density_of_states": 0.38, "harmonic_mean": 0.38}, "hole": {"density_of_states": 2.1, "harmonic_mean": 0.9}}}, "notes_on_the_results": {"notes_with_values_in_HSE06_unless_they_name_another_method": ["Ge_Al–Ge_Al(+1) is never the lowest charge (a negative U), by at least 0.35 eV: +2 and 0 are equal at 5.07 eV from the valence band's edge."]}, "run_times": ["HSE06 relaxation and search for lower electronic states in our DFT code, 3 runs (190 atoms): 21 to 28 s each on one H100.", "HSE06 in our DFT code: both charges' relaxations, the points of both curves, and the searches for lower electronic states (190 atoms): 171 s on one H100.", "HSE06 relaxation of the perfect supercell, and band edges in the primitive cell, in our DFT code (190 atoms): 22 s on one H200.", "HSE06 electron–phonon couplings with the band edges in our DFT code (190 atoms): 125 s on one H100.", "DD-r²SCAN in our DFT code: both charges' relaxations, the points of both curves, and the searches for lower electronic states (190 atoms): 183 s on one H100.", "DD-r²SCAN relaxation of the perfect supercell, and band edges in the primitive cell, in our DFT code (190 atoms): 14 s on one H200.", "HISS in our DFT code: both charges' relaxations, the points of both curves, and the searches for lower electronic states (190 atoms): 233 s on one H100.", "HISS relaxation of the perfect supercell, and band edges in the primitive cell, in our DFT code (190 atoms): 28 s on one H200.", "r²SCAN in our DFT code: both charges' relaxations, the points of both curves, and the searches for lower electronic states (190 atoms): 738 s on 32 vCPUs (AMD EPYC 9755).", "r²SCAN relaxation of the perfect supercell, and band edges in the primitive cell, in our DFT code (190 atoms): 12 s on 32 vCPUs (AMD EPYC)."]}